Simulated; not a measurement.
{"formula": "C8H20AlNO", "space_group": "P-1", "property": "band gap under pressure", "method": {"name": "r²SCAN+rVV10, from cells of slightly less and more volume with the shape and atoms relaxed, at 0 K", "program": "dft", "known_error": "In our tests of r²SCAN on nine mostly stiff crystals without moments, the gap's dE/d ln V was on average 1.0 eV from the measured one and its dE/dP 7 meV per GPa, though a soft crystal's error per GPa can be many times that."}, "notes": ["Its molecules, chains or layers are only weakly bound to one another, so the modulus, and any slope per GPa, is rough.", "The remaining notes are on the crystal's structure and ground state.", "In a crystal of molecules, the gap in r²SCAN+rVV10 was typically 35 to 45% narrower than by G₀W₀ in our tests."], "values": {"gap_slope_with_pressure_meV_per_GPa": 219, "gap_slope_with_log_volume_eV": -2.31, "least_direct_gap_slope_with_log_volume_eV": -2.57, "hydrostatic_bulk_modulus_GPa": 10.6}, "structure": {"cell": {"a": 7.793, "b": 8.065, "c": 9.274, "alpha": 67.19, "beta": 84.56, "gamma": 69.69}, "sites": [["N", "2i", 0.2442, 0.4278, 0.2089], ["H", "2i", 0.0331, 0.1918, 0.3932], ["H", "2i", 0.0405, 0.585, 0.3185], ["H", "2i", 0.0537, 0.797, 0.0365], ["H", "2i", 0.0923, 0.3037, 0.5025], ["H", "2i", 0.0806, 0.8919, 0.1714], ["H", "2i", 0.1641, 0.8318, 0.7917], ["H", "2i", 0.2043, 0.0583, 0.5453], ["H", "2i", 0.2495, 0.1219, 0.9344], ["H", "2i", 0.2745, 0.7852, 0.0802], ["H", "2i", 0.2799, 0.7056, 0.6728], ["H", "2i", 0.2619, 0.6926, 0.4116], ["H", "2i", 0.2587, 0.0758, 0.2053], ["H", "2i", 0.2792, 0.2672, 0.7431], ["H", "2i", 0.3158, 0.4427, 0.4967], ["H", "2i", 0.3837, 0.6578, 0.8509], ["H", "2i", 0.41, 0.231, 0.3967], ["H", "2i", 0.437, 0.2027, 0.8938], ["H", "2i", 0.4272, 0.9431, 0.3596], ["H", "2i", 0.4434, 0.5453, 0.3399], ["H", "2i", 0.4742, 0.109, 0.1839], ["Al", "2i", 0.1566, 0.4812, 0.9019], ["C", "2i", 0.1435, 0.7761, 0.1294], ["C", "2i", 0.1466, 0.1969, 0.45], ["C", "2i", 0.1727, 0.5858, 0.265], ["C", "2i", 0.2518, 0.6914, 0.7944], ["C", "2i", 0.2905, 0.2457, 0.8664], ["C", "2i", 0.2948, 0.2354, 0.3348], ["C", "2i", 0.3069, 0.5628, 0.3864], ["C", "2i", 0.3678, 0.0828, 0.2659], ["O", "2i", 0.0999, 0.446, 0.1082]], "relaxed_in": "r²SCAN+rVV10", "starting_structure": "a measured one from the Crystallography Open Database"}, "ground_state": {"method": "r²SCAN+rVV10", "program": "dft", "energy_above_hull_meV_per_atom": 201, "band_gap_eV": 4.94, "magnetic_order": "none"}, "notes_on_the_results": {"notes": ["With 2% less and more volume (steps of 0.02 in ln V), and the shape and atoms relaxed, the pressure changes by +0.23 and −0.19 GPa, which is a bulk modulus of 10.6 GPa. Each 1% of volume changes a by 0.36%, b by 0.46% and c by 0.26%, and the angles too.", "The r²SCAN+rVV10 gap changes by +47 meV when squeezed and by −46 meV when stretched, so dE/d ln V is −2.31 eV and dE/dP is 218.5 meV per GPa.", "The least direct gap changes by +52 meV when squeezed and by −51 meV when stretched, so its dE/d ln V is −2.57 eV and its dE/dP is 242.8 meV per GPa.", "The remaining notes are on the crystal's structure and ground state.", "Its volume ends 5% smaller than in the measured structure from which it began. The calculation leaves out thermal and zero-point expansion."]}, "run_times": {"this_property": ["r²SCAN+rVV10 relaxation in a fixed cell, 11 runs (62 atoms, 80 k-points): from 20 s (1 step) to 2.5 min (9 steps) on 16 vCPUs, summing to 11 min.", "r²SCAN+rVV10 single point with band energies, 3 runs (62 atoms, 18 k-points, bands at 53 k-points): 17 to 37 s each on 16 vCPUs (Intel Xeon), summing to 72 s.", "Together these used 3.3 vCPU-hours."]}}